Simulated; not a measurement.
{"formula": "Zr(HPO4)2", "space_group": "I4_1cd", "property": "orbital make-up of the electronic states", "method": {"name": "r²SCAN, with Löwdin's projections of the states", "program": "our DFT code", "known_error": "In our tests on 61 crystals, our DFT code and VASP agreed within 0.05 eV on a centre and 1 point on a share nine times in ten, but another choice of orbitals often changes a share by 10 to 60% of itself, and typically moves a centre by 0.1 eV, or by 0.3 for an early metal's d and 0.7 for a metal's p."}, "notes": ["Our DFT code projects the states on free atoms' orbitals, made orthogonal by Löwdin's method, and our own script averages over energy, so counts and shares are approximate.", "A shell's centre is the mean energy of the middle 80% of its filled states, over all its element's atoms, and its marks are the means around their 10% and 90% points. Its count includes its share of the bonds, so a formally empty shell has one too.", "What a shell has below the lowest energy that is counted, as in the 2s bands of N, O and F, is left out, so its count can be short.", "Energies are from the valence-band top, and states are counted down to −12 eV. A shell may have gaps between its marks, so its centre is a mean and needn't be a level. Weight in a distant band can pull a mark far out, and the centre too.", "The shares of the highest filled and the lowest empty state are means over any states that are degenerate with them. Those within 0.3 eV can differ, since a flatter band nearby can outweigh that state.", "The rest of the states lies in shells that aren't named, such as most elements' outer s, or in no orbital, as between the atoms. Most metals' empty p shells aren't projected on, so their neighbours' counts and shares take in part of that weight.", "The remaining notes are on the crystal's structure and ground state.", "The gap in r²SCAN is typically 20 to 30% too narrow, by our tests."], "structure": {"cell": {"a": 11.334, "c": 10.802}, "sites": [["Zr", "8a", 0, 0, 0], ["H", "16b", 0.2065, 0.2366, 0.3417], ["P", "16b", 0.0393, 0.1963, 0.2528], ["O", "16b", 0.0053, 0.1293, 0.865], ["O", "16b", 0.0173, 0.3177, 0.7475], ["O", "16b", 0.0199, 0.1293, 0.1333], ["O", "16b", 0.1789, 0.21, 0.261]], "relaxed_in": "r²SCAN", "starting_structure": "a measured one from the Crystallography Open Database"}, "values": {"filled_shells": {"Zr 4d": {"electrons_per_atom": 1.7, "centre_eV": -3.88, "lower_mark_eV": -7.3, "upper_mark_eV": -1.3}, "H 1s": {"electrons_per_atom": 0.3, "centre_eV": -7.5, "lower_mark_eV": -8.8, "upper_mark_eV": -3.9}, "P 3p": {"electrons_per_atom": 1.1, "centre_eV": -5.13, "lower_mark_eV": -7.3, "upper_mark_eV": -2.4}, "O 2p": {"electrons_per_atom": 5.0, "centre_eV": -2.83, "lower_mark_eV": -6.8, "upper_mark_eV": -0.5}}, "shares_within_0.3_eV_of_the_valence_band_top_percent": {"O 2p": 98, "Zr 4d": 1, "the rest": 1}, "shares_within_0.3_eV_of_the_conduction_band_bottom_percent": {"Zr 4d": 79, "O 2p": 9, "P 3p": 6, "the rest": 6}, "shares_of_the_highest_filled_state_percent": {"O 2p": 98, "Zr 4d": 1, "the rest": 1}, "shares_of_the_lowest_empty_state_percent": {"Zr 4d": 76, "P 3p": 10, "O 2p": 6, "H 1s": 2, "the rest": 6}}, "ground_state": {"method": "r²SCAN", "program": "our DFT code", "energy_above_hull_meV_per_atom": 2, "magnetic_order": "none"}, "run_times": {"this_property": ["Our DFT code, r²SCAN single point with density of states (52 atoms, 4×4×4 k-mesh, 7×7×7 k-mesh for the density of states): 2.4 min on 16 vCPUs (AMD EPYC)."]}}